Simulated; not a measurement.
{"formula": "NpGa4", "space_group": "Imma", "property": "relaxed structure and formation energy", "method": {"name": "r²SCAN", "program": "dft", "known_error": "On compounds of Pa to Cm in our tests, with or without rVV10, it missed over 50 measured formation enthalpies by 0.07 to 0.08 eV per atom and 147 volumes by 2.2% on average."}, "notes": ["A learned potential took the relaxation's first steps, and DFT finished it. No distortion of lower symmetry was looked for, except any that an order of spins or orbitals brings, so the crystal may be unstable against one.", "The values with spin–orbit coupling rest on a further run, with no atom moved and the spins started along c. All the others leave it out. With Pa to Cm we haven't tested the coupling's effect on the formation energy, which can differ much between functionals.", "The hull is built from a list of measured and predicted phases of these elements, in the same method. Most of those were relaxed by a learned potential and then loosely by DFT, which in a few left the potential's cell as it was.", "In our tests the cohesive energies of Th to Cm missed by up to 1 eV per atom.", "The states at the Fermi level are averaged over about 0.1 eV.", "A label such as Ga1 counts that element's sites, in the structure's order.", "Our list of phases has no other structure of this formula, so none was compared.", "A partly filled 5f shell has several states in r²SCAN, and a calculation can end in one that is up to 0.1 eV per atom above the lowest, with another gap and another ranking of the magnetic orders. In our tests, r²SCAN's volumes for metals with moments on uranium, plutonium or americium ran from 6% too small to 15% too large.", "The moments on neptunium are the spins alone, without the orbital moment, which opposes the spin and is usually as large or larger. The real moments on neptunium, and their order, may be quite different, and in many such metals they vanish.", "Neptunium has no stable isotope, so this crystal is radioactive.", "r²SCAN can give a metal moments that are too large, or that the real one lacks, and can choose the wrong order."], "caution": "Some of these results are doubtful; see the notes after them.", "structure": {"cell": {"a": 4.346, "b": 6.338, "c": 13.749}, "sites": [["Np", "4e", 0, 0.25, 0.3877], ["Ga", "4a", 0, 0, 0], ["Ga", "4e", 0, 0.25, 0.6084], ["Ga", "8h", 0, 0.0382, 0.8021]], "relaxed_in": "r²SCAN", "before_relaxation": {"source": "a calculated one from the Materials Project", "space_group": "Imma", "cell": {"a": 4.259, "b": 6.267, "c": 13.803}, "sites": [["Np", "4e", 0, 0.25, 0.3877], ["Ga", "4a", 0, 0, 0], ["Ga", "4e", 0, 0.25, 0.6076], ["Ga", "8h", 0, 0.0342, 0.8031]]}}, "values": {"formation_energy_eV_per_atom": -0.384, "energy_above_hull_meV_per_atom": 6, "cohesive_energy_eV_per_atom": 3.53, "band_gap_eV": 0.0, "states_at_fermi_level_per_eV_per_atom": 0.28, "unenhanced_sommerfeld_coefficient_mJ_per_K2_per_mol_of_atoms": 0.65, "density_g_per_cm3": 9.05, "volume_Å3_per_atom": 18.94, "magnetic_order": "antiferromagnetic", "kind_of_order_is_decided_in_this_method": true, "net_moment_μB_per_formula_unit": 0.0, "formation_energy_with_spin_orbit_eV_per_atom": -0.361, "band_gap_with_spin_orbit_eV": 0.0, "states_at_fermi_level_with_spin_orbit_per_eV_per_atom": 0.29, "dimensions_of_bonding": 3, "is_polar": false, "nearest_neighbours_Å": {"Ga–Ga": 2.6, "Np–Ga": 3.03}, "neighbours": {"Np": "13 Ga at 3.03 to 3.19 Å", "Ga1": "8 Ga (2 at 2.73, 4 at 3.07 and 2 at 3.17 Å, the nearest two 180° apart) and 4 Np at 3.10 Å [cuboctahedron]", "Ga2": "10 Ga (4 at 2.84, 2 at 2.98 and 4 at 3.07 Å) and 3 Np (1 at 3.03 and 2 at 3.17 Å)", "Ga3": "7 Ga at 2.60 to 2.98 Å and 3 Np (2 at 3.07 and 1 at 3.19 Å)"}, "lowest_mixture_of_other_formulas": [{"formula": "NpGa3", "space_group": "P6_3/mmc", "share_of_atoms": 0.8, "formation_energy_eV_per_atom": -0.487, "structure_is_by_analogy": true}, {"formula": "Ga", "share_of_atoms": 0.2}], "energy_above_that_mixture_meV_per_atom": 6}, "notes_on_the_results": {"notes": ["The formation energy is relative to α-Np and α-Ga.", "The relaxed crystal is itself among the listed phases, one from the Materials Project, and the Materials Project or the COD lists a sample in its space group.", "In its magnetic order, a distortion shifts atoms by up to 0.01 Å, which is averaged out in the structure that is given.", "It has no gap, as the valence and conduction bands overlap, by at least 0.65 eV. DFT can miss strong correlation in the 5f bands of neptunium, so the real states at the Fermi level may be quite different.", "With spin–orbit coupling it has no gap, as the valence and conduction bands overlap by at least 0.60 eV. Without it there is none, as they overlap by at least 0.65 eV. The two overlaps come from different k-points, so a change in them needn't all be the coupling's."]}, "run_times": {"relaxation_and_ground_state": ["r²SCAN single point, 6 runs (10 atoms, spin-polarised): from 33 s (48 k-points) to 68 s (240 k-points, light settings) on 4 vCPUs (AMD EPYC), summing to 5.1 min.", "r²SCAN single point, 10 runs (spin-polarised): from 42 s (20 atoms, 120 k-points, light settings) to 5.0 min (20 atoms, 294 k-points) on 16 vCPUs (AMD EPYC), summing to 14 min.", "r²SCAN relaxation, 4 runs (spin-polarised): from 79 s (10 atoms, 192 k-points, 6 steps) to 11 min (20 atoms, 294 k-points, 4 steps) on 16 vCPUs, summing to 21 min.", "r²SCAN single point with band energies, 3 runs (20 atoms, 294 k-points, spin-polarised): from 5.6 min (bands at 60 k-points) to 16 min (bands at 373 k-points) on 16 vCPUs (AMD EPYC), summing to 28 min.", "r²SCAN single point with density of states (20 atoms, 4×4×4 k-mesh, 8×8×8 k-mesh for the density of states, spin-polarised): 2.1 min on 16 vCPUs (AMD EPYC).", "r²SCAN+SOC single point with density of states (20 atoms, 4×4×4 k-mesh, 8×8×8 k-mesh for the density of states): 39 min on 16 vCPUs (AMD EPYC).", "r²SCAN+SOC single point with band energies (20 atoms, 4×4×4 k-mesh, bands at 15 k-points): 24 min on 16 vCPUs (AMD EPYC).", "Together these used 34 vCPU-hours."]}}